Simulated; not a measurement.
{"formula": "Sr4Se3S", "space_group": "P4/mmm", "property": "point defect", "of": {"defect": "Ho on Sr's site", "site": ["Sr", "1a", 0, 0, 0]}, "method": {"name": "r²SCAN+rVV10 supercell at one k-point, searched from several starting structures in PBEsol, corrected for its size, and set against HSE06's band edges, with the 4f electrons of Ho held in the core, as many as Ho³⁺ has", "program": "VASP 6.6.1, with our DFT code for the band edges and the permittivity, and pydefect 0.10.1 for the correction", "known_error": "This sort of defect wasn't checked systematically, but donors' levels deeper than 0.1 eV were 0.4 eV from measured ones on average, and anion vacancies' 0.6 eV; any level at which the 4f shell of Ho gains or loses an electron is missing, and so is any charge that needs one; formation energies were 0.5 eV off for Schottky and Frenkel pairs, nearly all in halides, and a like calculation of neutral oxygen vacancies was 0.8 eV off."}, "notes": ["Charges from +1 to −3 were calculated, in a supercell of 48 atoms whose images lie 9.8 Å apart. There, at one mean-value k-point, away from Γ, VASP relaxed 20 defect structures with PBEsol, and then, with r²SCAN+rVV10, the best at each charge that the defect held. A relaxation stops, often at its first step in the second functional, once it is predicted to gain under 4 meV more in the first or 8 meV in the second, and that gain is counted. One that runs out of steps may have up to 50 meV left. The size correction (after Kumagai and Oba) uses a static permittivity of 10.3 to 10.5 by axis. Of three sites it is on the one that is lowest at a charge of +1, by 0.02 and 0.08 eV in PBEsol. Its other charges were started only there, and on another site its levels may differ.", "The remaining notes are on the crystal's structure and ground state.", "The gap in r²SCAN+rVV10 is typically 20 to 30% too narrow, by our tests."], "caution": "Some of these results are doubtful; see the notes after them.", "values": {"host_band_gap_eV": 3.1, "stable_charges": [1, 0], "further_charges_may_be_stable": true, "transition_levels": [{"charges": "+1/0", "above_valence_band_eV": null, "below_conduction_band_eV": null}], "formation_energy_with_fermi_level_at_valence_band_top_eV": {"+1": -2.16, "0": null}, "formation_energy_with_fermi_level_in_mid_gap_eV": -0.61, "growth_for_these_energies": {"favours_the_defect": "most", "chemical_potentials_from_elements_at_0_K_eV": {"Ho": 0.0, "Sr": -0.35}, "in_equilibrium_with": ["the phases into which the crystal would decompose, in its place", "solid SrS from the Materials Project", "solid HoS from the Materials Project"]}, "unpaired_electrons_outside_4f_shells": {"+1": 0, "0": 1}}, "structure": {"cell": {"a": 4.377, "c": 12.371}, "sites": [["Sr", "1a", 0, 0, 0], ["Sr", "1b", 0, 0, 0.5], ["Sr", "2h", 0.5, 0.5, 0.2549], ["Se", "1c", 0.5, 0.5, 0], ["Se", "2g", 0, 0, 0.2516], ["S", "1d", 0.5, 0.5, 0.5]], "relaxed_in": "r²SCAN+rVV10", "starting_structure": "a calculated one from the Open Quantum Materials Database"}, "ground_state": {"method": "r²SCAN+rVV10", "program": "our DFT code", "energy_above_hull_meV_per_atom": 8, "magnetic_order": "none"}, "notes_on_the_results": {"notes": ["Aligned by the mean electrostatic potential, HSE06's valence-band top lies 0.33 eV below r²SCAN+rVV10's, and its conduction-band bottom 0.19 eV above r²SCAN+rVV10's, whose gap is 2.58 eV with the supercell's settings. Unless it is said below, a deep level stays put while those edges move, so its depth changes by that edge's shift.", "It isn't known whether the defect can turn negative.", "At a charge of +1, it has 6 Se at 2.91 Å, where Sr had 6 Se at 3.10 Å. At a charge of 0 the defect has the localised electron. 46% of its orbital is on one Ho. The Ho's 6 bonds to Se, of 2.91 Å, lengthen by between 0.02 and 0.06 Å.", "These energies put the crystal 8 meV per atom above its competing phases of other formulas, which is within the functional's error, so it is taken as level with them, which narrows the chemical potentials' range or fixes them.", "The 4f electrons of Ho are held in the core, so any band edge, level or trapping that they would bring is left out. At a charge of −1 the extra electrons spread widely from each of the search's usual starting structures that settled in PBEsol, whose conduction band lies too low. So four distorted starting structures were relaxed again at a k-point where that band lies 0.36 eV higher. None gave a settled structure with those electrons localised in the gap. A DX centre isn't ruled out.", "These further numbers aren't settled. The distortion that traps the electron costs 0.31 eV, so that its light would peak at 2.66 eV.", "At a charge of 0 the electron is loosely trapped. In our tests such ones came out up to 1.1 eV deeper than in HSE06, so that charge's energy and levels aren't settled.", "These numbers aren't settled, and are only for information. With the Fermi level at the valence-band top, the formation energy came out at 0.80 eV at a charge of 0. A localised carrier's energy is from an orbital of the distorted cell without it, and moves with its band edge from r²SCAN to HSE06. Counted from the valence-band top, the runs put the level (+1/0) at 2.97 eV.", "With the Fermi level less than 2.16 eV above the valence-band top its energy is below zero, so it would form until it had pushed the Fermi level back.", "Only the nearest neighbours are listed, so longer bonds may be left out. HSE06 often makes so wide a gap too narrow, by a few tenths of an eV or, in the widest, by over 2 eV, so levels may lie further from one edge or both than is given, and one just inside the true gap may be missed. The edges' error also passes into the formation energies of charged states, and of those with a shallow or localised carrier.", "Another form of this crystal is 4 meV per atom lower, so this one may be unstable to a distortion that this supercell can't hold."]}, "run_times": {"this_property": ["Our DFT code, r²SCAN single point, 2 runs (8 atoms): 12 s (36 k-points) and 19 s (144 k-points) on 4 vCPUs (Intel Xeon).", "Our DFT code, r²SCAN single point with band energies, 3 runs (8 atoms): from 10 s (36 k-points, bands at 8 k-points) to 16 s (36 k-points, bands at 40 k-points) on 4 vCPUs (Intel Xeon), summing to 39 s.", "Our DFT code, HSE06 single point (8 atoms, 36 k-points): 24 s on 16 vCPUs (Intel Xeon).", "Our DFT code, r²SCAN DFPT Γ-point phonons, permittivity and Born charges with their ground state (8 atoms, 72 k-points, further k-points of its own for the field's response): 55 s on 16 vCPUs (Intel Xeon).", "pydefect, finite-size charge corrections, 27 runs: 2 to 3 s each on 4 vCPUs (Intel Xeon), summing to 60 s.", "Its runs, timed or not, include those on the perfect crystal, and any on an element, but not those behind its hull of competing phases."]}}